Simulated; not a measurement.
{"formula": "Ba3In2Sb4", "space_group": "Pnnm", "property": "band gap", "method": {"name": "HSE06, without phonons or spin–orbit coupling, but for the values that name the coupling", "program": "dft"}, "notes": ["The change that spin–orbit coupling makes to the gap is from HSE06 made self-consistent with it.", "The gap with the coupling is the one to compare with measurement.", "In our tests on 16 gaps under 4 eV, HSE06 with the coupling was 0.2 eV narrower than measured on average, and it can be 1 eV narrower in an ionic crystal.", "The remaining notes are on the crystal's structure and ground state.", "The ground state's two gaps alone don't show whether spin–orbit coupling has inverted the bands."], "caution": "Some of these results are doubtful; see the notes after them.", "values": {"band_gap_eV": 0.47, "gap_type": "direct", "valence_top_at": "Γ", "conduction_bottom_at": "Γ", "least_direct_gap_eV": 0.47, "band_gap_with_spin_orbit_eV": 0.27, "least_direct_gap_with_spin_orbit_eV": 0.27}, "structure": {"cell": {"a": 7.653, "b": 18.324, "c": 4.843}, "sites": [["Ba", "2a", 0, 0, 0], ["Ba", "4g", 0.3007, 0.1989, 0], ["In", "4g", 0.1402, 0.4138, 0], ["Sb", "4g", 0.2292, 0.5666, 0], ["Sb", "4g", 0.2367, 0.8352, 0]], "relaxed_in": "r²SCAN+rVV10", "starting_structure": "a calculated one from the Alexandria database"}, "ground_state": {"method": "r²SCAN+rVV10", "program": "dft", "energy_above_hull_meV_per_atom": 11, "band_gap_eV": 0.25, "band_gap_with_spin_orbit_eV": 0.09, "magnetic_order": "none"}, "notes_on_the_results": {"notes": ["In so narrow a gap the coupling may have inverted the bands, which this calculation doesn't check."], "on_the_method": {"known_error": "In our tests on 27 semiconductors to which it gave under 1 eV, HSE06 missed the measured gap by 0.2 eV on average."}}, "run_times": {"this_property": ["HSE06 single point with band energies, 4 runs (18 atoms, 18 k-points): from 41 s (bands at 3 k-points) to 48 s (bands at 5 k-points) on 32 vCPUs (AMD EPYC), summing to 3.0 min.", "HSE06 single point with band energies, 2 runs (18 atoms, 8 k-points): 34 s (bands at 3 k-points) and 63 s (bands at 5 k-points) on 16 vCPUs (AMD EPYC).", "HSE06+SOC single point (18 atoms, 18 k-points): 2.4 min on 32 vCPUs (AMD EPYC).", "HSE06+SOC single point with band energies, 2 runs (18 atoms, 18 k-points, bands at 5 k-points): 27 to 28 min each on 8 vCPUs (AMD EPYC).", "Together these used 11 vCPU-hours."]}}